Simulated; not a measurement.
{"formula": "WMoSi4", "space_group": "P4/mmm", "property": "Bader charges", "method": {"name": "r²SCAN, with Bader's analysis of the density", "program": "our DFT code", "known_error": "In our tests on over 100 crystals, our DFT code's and VASP's mean charges of an element differed by 0.01 e in the median, and by about 0.3 e at most, in perchlorates, where our DFT code's match a calculation with all the electrons."}, "notes": ["A Bader charge is not an oxidation state: in a salt it's usually smaller, and in an alloy it also counts how the atoms share the space.", "Our own script averages the atoms' charges, and gives any maximum of the density on a bond between two like atoms of a non-metal or metalloid to those atoms.", "Electrons between the atoms, as in an electride, count as an atom's unless the density has a maximum there.", "The values leave out spin–orbit coupling."], "structure": {"cell": {"a": 3.206, "c": 7.812}, "sites": [["W", "1a", 0, 0, 0], ["Mo", "1d", 0.5, 0.5, 0.5], ["Si", "2g", 0, 0, 0.3354], ["Si", "2h", 0.5, 0.5, 0.1655]], "relaxed_in": "r²SCAN", "starting_structure": "a calculated one from the Materials Project"}, "values": {"mean_charges_e": {"W": 0.11, "Mo": 0.15, "Si": -0.07}, "mean_basin_volumes_Å3": {"W": 15.2, "Mo": 14.4, "Si": 12.7}}, "ground_state": {"method": "r²SCAN", "program": "our DFT code", "energy_above_hull_meV_per_atom": 0, "magnetic_order": "none"}, "run_times": {"this_property": ["Our DFT code, r²SCAN single point with Bader charges (6 atoms, 1,152 k-points): 21 s on 4 vCPUs (Intel Xeon)."]}}